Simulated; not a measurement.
{"material": "amorphous SiO₂/largely crystalline HfO₂ with an oxide layer of 75% Mo and 25% Te", "family": "dipole layers between amorphous silica and largely crystalline hafnia", "design": {"dopant": "Te", "codopant": "Mo", "share": 75}, "added_cations_1e14_per_cm2": {"Mo": 5.44, "Te": 1.81}, "method": "Learned potentials made this structure. NEP89 quenched the two films, and PET-MAD relaxed them, and then, with every mass set to 25 u, melted the middle of the stack at 5000 K, held it at 3200 K for 4.5 ps, cooled it to 1400 K in 9 ps and then to 100 K, and relaxed it. r²SCAN at 500 eV (PAW, Γ point, dipole correction) then relaxed it for up to 12 steps, towards 0.12 eV/Å. Atoms tagged 0 stayed where the potentials put them, and those tagged 2 moved as one body. The undoped stacks' and crystalline oxides' values were calculated beforehand in the DFT code, with the same PAW files. A threshold shift is the vacuum step of a blank, which is the same stack with a layer of HfO₂, less this stack's.", "check_against_measurements": "This method missed its check: for six elements, differences between mean shifts were 0.32 V off, where 0.25 was allowed and predicting no change gives 0.44. That supports a large change's direction, and not its size. The other quantities are unchecked. No measured shift was compared for Mo. No measured shift was compared for Te.", "limits": "There is no silicon channel, gate metal or fixed charge, and the layer was put at the interface by hand. The potentials have no explicit long-range electrostatics. PET-MAD's energies favour large dipoles more than r²SCAN's do, so it probably exaggerates differences between layers. The slab's free faces can set its gap. The melt's height is fixed by an assumed volume for each oxide, which the added thickness mostly repeats.", "note": "This is one small glass. Its step scatters from glass to glass by 0.6 to 1.2 V, depending on the layer, so only the mean of many is a prediction. A state's shares are as the DFT code divides it among the atoms, and another division would give other shares.", "zero_of_the_shifts": "The blank only adds HfO₂ to HfO₂, which should shift nothing, yet its vacuum step lies 0.26 ± 0.05 V from that of the stack with no layer, for an unknown cause. So the zero of these shifts is unsure by about that much, and those from the blank were mostly more negative than the measured ones.", "threshold_shift_of_all_cells_V": {"mean": -0.479, "standard_error": 0.072, "cells": 123, "mean_from_the_stack_with_no_layer": -0.195}, "r2SCAN": {"vacuum_step_hafnia_less_silica_eV": 1.445, "slab_gap_eV": 1.944, "highest_filled_state_shares": {"Si": 0.0, "O": 0.95, "Hf": 0.05, "Mo": 0.0, "Te": 0.0}, "lowest_empty_state_shares": {"Si": 0.01, "O": 0.4, "Hf": 0.01, "Mo": 0.56, "Te": 0.02}, "threshold_shift_V": -1.841, "largest_force_left_eV_per_angstrom": 0.107, "dopants": {"Mo": {"effective_coordination_number": 4.02, "oxygen_bond_angstrom": 1.793, "share_of_its_oxygens_on_Si": 0.15, "share_of_its_oxygens_on_Hf": 0.52}, "Te": {"effective_coordination_number": 3.46, "oxygen_bond_angstrom": 1.94, "share_of_its_oxygens_on_Si": 0.43, "share_of_its_oxygens_on_Hf": 0.29}}, "Si_O_Si_bridges": 42, "oxygens_on_one_Si": 12, "O_O_bonds": 0}, "structure_from_the_learned_potentials": {"cell_angstrom": [10.5, 10.5, 32.0], "elements": "Si O O Si Si Si Si O O Si Si O Si O O O O O O Si O O Si O O O O Si O Si O Si O O O O O O Si O O O Si O Si O Si Si O Si O Si Si O O Si O O O O O O O Si O Si O O O O O O O O O O Hf O O O O O O Hf Hf O Hf Hf Hf Hf O Hf O O Hf Hf Hf O O O O O O Hf Hf O O O O O O O Hf O O Hf O O O O O Hf O Hf O O O O O O O Hf O Hf O Hf Hf O O O Hf O Hf Hf Mo O O O O O O O O O Mo Mo Mo O O O Te O O O Mo O Te O O O O Mo O O", "tags": "111001111100101010001101100110101000101010111000011100101001101101110101111211211211111112111211211121221121112122111221211122121221121121112211111111111111111111111111111111", "positions_angstrom": [[8.836, 1.326, 15.795], [3.336, 4.525, 10.888], [3.224, 6.164, 16.194], [3.596, 3.694, 6.862], [5.059, 10.08, 8.682], [8.372, 4.785, 12.407], [0.674, 4.58, 13.336], [9.184, 2.384, 16.995], [1.884, 0.673, 13.936], [9.071, 3.922, 17.51], [6.963, 6.134, 8.449], [6.933, 4.547, 8.74], [0.347, 9.898, 11.239], [4.485, 0.013, 5.471], [7.368, 1.669, 15.148], [4.47, 0.942, 7.985], [8.69, 10.346, 16.421], [0.477, 1.61, 8.129], [4.698, 9.013, 7.534], [1.615, 8.083, 7.32], [3.046, 8.454, 14.772], [10.245, 6.132, 9.604], [4.222, 6.594, 6.814], [8.198, 9.228, 13.748], [8.083, 3.822, 11.081], [10.227, 4.294, 7.471], [6.672, 10.283, 8.848], [3.296, 0.492, 10.818], [10.394, 0.511, 12.338], [5.058, 1.201, 6.468], [5.705, 5.519, 11.667], [3.952, 9.093, 6.07], [10.046, 10.418, 9.942], [4.401, 7.62, 5.534], [2.312, 8.982, 6.111], [0.42, 6.954, 7.248], [1.401, 5.313, 14.546], [8.428, 6.353, 7.746], [2.999, 3.466, 9.675], [5.656, 6.439, 7.557], [0.08, 8.243, 11.296], [4.059, 3.789, 8.409], [0.542, 1.525, 13.454], [2.966, 1.899, 10.075], [7.268, 3.28, 9.737], [4.502, 2.638, 6.018], [7.608, 0.792, 7.949], [0.862, 3.185, 7.946], [8.03, 2.126, 8.821], [5.849, 6.985, 10.994], [9.576, 4.317, 13.348], [10.178, 6.648, 11.149], [9.959, 5.845, 7.987], [2.048, 3.235, 6.846], [6.11, 8.196, 12.01], [10.395, 0.1, 8.382], [6.94, 7.014, 9.804], [1.39, 3.783, 9.372], [3.802, 5.15, 6.213], [4.218, 9.911, 10.019], [1.975, 10.118, 11.154], [8.996, 0.065, 7.52], [1.119, 2.995, 13.019], [5.683, 1.794, 11.81], [0.916, 9.347, 8.121], [5.679, 4.592, 13.012], [5.952, 2.488, 10.346], [4.422, 7.139, 10.209], [6.688, 1.162, 6.633], [0.782, 5.648, 11.966], [2.917, 7.122, 7.729], [8.756, 6.273, 11.821], [1.326, 0.676, 22.425], [6.432, 4.217, 19.958], [5.332, 7.203, 14.792], [6.776, 0.184, 26.529], [1.178, 9.306, 18.293], [6.927, 4.067, 22.425], [8.705, 5.96, 24.889], [4.278, 1.406, 16.304], [1.068, 8.104, 22.144], [9.97, 3.92, 24.147], [9.989, 1.536, 14.666], [9.424, 0.87, 20.444], [8.23, 8.186, 20.934], [2.725, 7.056, 20.294], [2.632, 1.288, 20.93], [5.754, 5.569, 21.689], [0.274, 2.276, 23.279], [5.303, 5.76, 25.398], [9.132, 7.418, 22.708], [5.652, 2.286, 23.52], [1.567, 5.113, 18.648], [3.616, 9.352, 25.357], [6.955, 5.919, 18.757], [10.37, 5.83, 23.493], [7.642, 7.538, 24.182], [1.622, 3.241, 21.833], [4.442, 4.896, 13.99], [3.71, 10.126, 22.361], [6.688, 4.762, 26.372], [4.597, 8.882, 20.335], [0.408, 7.461, 24.652], [5.536, 9.803, 25.338], [8.356, 3.951, 21.039], [5.471, 6.696, 19.987], [7.449, 2.627, 24.439], [6.084, 6.262, 23.581], [7.856, 6.108, 20.72], [3.55, 7.638, 22.923], [2.027, 2.423, 24.273], [9.782, 9.922, 18.899], [2.78, 0.495, 24.101], [6.101, 7.831, 25.509], [2.308, 0.664, 18.039], [5.67, 10.202, 21.598], [0.594, 1.805, 19.931], [6.421, 0.216, 23.721], [4.661, 4.047, 24.375], [9.415, 9.744, 21.688], [3.549, 6.492, 25.9], [2.982, 4.002, 23.226], [3.838, 2.15, 22.474], [7.793, 9.746, 18.075], [8.584, 9.218, 24.8], [9.928, 0.752, 24.244], [8.056, 2.173, 19.779], [8.94, 2.347, 26.478], [3.161, 8.408, 17.994], [1.876, 5.586, 23.866], [4.496, 1.238, 24.925], [6.032, 2.206, 19.612], [6.294, 1.63, 21.653], [8.218, 0.876, 25.359], [6.763, 8.462, 22.215], [10.256, 9.241, 23.54], [8.342, 4.003, 25.574], [9.297, 2.327, 21.903], [4.855, 3.072, 18.077], [5.469, 6.688, 17.625], [2.499, 7.619, 24.656], [1.494, 9.55, 24.405], [0.899, 3.914, 20.027], [1.222, 5.747, 16.853], [4.74, 8.052, 18.653], [5.63, 9.895, 14.377], [3.991, 4.853, 21.748], [2.773, 2.858, 19.474], [1.029, 9.957, 16.351], [2.022, 9.748, 20.215], [0.426, 8.674, 13.97], [2.107, 3.219, 16.77], [6.651, 1.263, 17.784], [5.778, 9.265, 17.885], [1.636, 9.531, 14.76], [3.798, 6.576, 14.592], [3.105, 2.206, 17.715], [10.178, 4.94, 21.535], [6.87, 0.728, 12.118], [9.981, 4.882, 16.614], [5.941, 2.406, 16.364], [5.566, 3.004, 12.837], [4.289, 0.962, 12.002], [7.536, 4.455, 17.46], [6.698, 9.623, 13.106], [4.532, 0.92, 20.064], [2.805, 6.406, 10.916], [9.521, 4.114, 19.101], [0.73, 7.552, 17.482], [7.187, 4.86, 13.512], [7.943, 7.797, 18.766], [2.671, 8.325, 21.415], [7.341, 10.053, 20.107], [3.246, 6.876, 12.653]]}, "structure_after_r2SCAN": {"cell_angstrom": [10.5, 10.5, 32.0], "elements": "Si O O Si Si Si Si O O Si Si O Si O O O O O O Si O O Si O O O O Si O Si O Si O O O O O O Si O O O Si O Si O Si Si O Si O Si Si O O Si O O O O O O O Si O Si O O O O O O O O O O Hf O O O O O O Hf Hf O Hf Hf Hf Hf O Hf O O Hf Hf Hf O O O O O O Hf Hf O O O O O O O Hf O O Hf O O O O O Hf O Hf O O O O O O O Hf O Hf O Hf Hf O O O Hf O Hf Hf Mo O O O O O O O O O Mo Mo Mo O O O Te O O O Mo O Te O O O O Mo O O", "tags": "111001111100101010001101100110101000101010111000011100101001101101110101111211211211111112111211211121221121112122111221211122121221121121112211111111111111111111111111111111", "positions_angstrom": [[8.96, 1.19, 15.827], [3.346, 4.522, 10.882], [3.384, 6.051, 16.23], [3.596, 3.694, 6.862], [5.059, 10.08, 8.682], [8.435, 4.77, 12.406], [0.758, 4.543, 13.335], [9.363, 2.239, 17.011], [1.97, 0.602, 13.92], [9.278, 3.768, 17.548], [6.963, 6.134, 8.449], [6.933, 4.547, 8.74], [0.37, 9.882, 11.229], [4.485, 0.013, 5.471], [7.508, 1.54, 15.158], [4.47, 0.942, 7.985], [8.848, 10.198, 16.422], [0.477, 1.61, 8.129], [4.698, 9.013, 7.534], [1.615, 8.083, 7.32], [3.126, 8.334, 14.732], [10.26, 6.107, 9.592], [4.222, 6.594, 6.814], [8.283, 9.166, 13.666], [8.126, 3.814, 11.067], [10.227, 4.294, 7.471], [6.672, 10.283, 8.848], [3.308, 0.497, 10.82], [10.448, 0.503, 12.323], [5.058, 1.201, 6.468], [5.761, 5.46, 11.639], [3.952, 9.093, 6.07], [10.052, 10.418, 9.94], [4.401, 7.62, 5.534], [2.312, 8.982, 6.111], [0.42, 6.954, 7.248], [1.541, 5.279, 14.496], [8.428, 6.353, 7.746], [3.0, 3.468, 9.683], [5.656, 6.439, 7.557], [0.104, 8.228, 11.236], [4.059, 3.789, 8.409], [0.63, 1.469, 13.469], [2.97, 1.897, 10.063], [7.278, 3.285, 9.744], [4.502, 2.638, 6.018], [7.608, 0.792, 7.949], [0.862, 3.185, 7.946], [8.03, 2.126, 8.821], [5.866, 6.94, 10.994], [9.653, 4.306, 13.328], [10.22, 6.628, 11.14], [9.959, 5.845, 7.987], [2.048, 3.235, 6.846], [6.124, 8.145, 12.015], [10.395, 0.1, 8.382], [6.957, 7.01, 9.801], [1.39, 3.783, 9.372], [3.802, 5.15, 6.213], [4.236, 9.918, 10.023], [1.997, 10.1, 11.111], [8.996, 0.065, 7.52], [1.176, 2.947, 13.016], [5.719, 1.765, 11.802], [0.916, 9.347, 8.121], [5.746, 4.551, 13.003], [5.965, 2.484, 10.343], [4.449, 7.091, 10.194], [6.688, 1.162, 6.633], [0.833, 5.633, 11.944], [2.917, 7.122, 7.729], [8.802, 6.26, 11.816], [1.591, 0.488, 22.451], [6.645, 4.058, 19.989], [5.432, 7.096, 14.805], [7.045, -0.01, 26.548], [1.45, 9.21, 18.318], [7.147, 3.877, 22.455], [8.975, 5.766, 24.908], [4.467, 1.414, 16.239], [1.361, 7.955, 22.098], [10.239, 3.726, 24.167], [10.1, 1.435, 14.684], [9.644, 0.684, 20.474], [8.493, 7.973, 20.975], [3.096, 7.005, 20.214], [2.876, 1.131, 20.962], [5.978, 5.396, 21.723], [0.532, 2.084, 23.313], [5.572, 5.567, 25.418], [9.413, 7.22, 22.725], [5.923, 2.111, 23.542], [1.773, 4.999, 18.793], [3.885, 9.158, 25.376], [7.19, 5.768, 18.807], [10.632, 5.637, 23.538], [7.911, 7.345, 24.202], [1.889, 3.044, 21.85], [4.483, 4.843, 13.938], [3.961, 9.924, 22.352], [6.957, 4.568, 26.392], [4.881, 8.774, 20.347], [0.677, 7.267, 24.672], [5.805, 9.609, 25.358], [8.572, 3.746, 21.083], [5.774, 6.601, 20.064], [7.719, 2.433, 24.458], [6.358, 6.069, 23.601], [8.101, 5.903, 20.759], [3.814, 7.432, 22.915], [2.297, 2.23, 24.293], [10.03, 9.78, 18.894], [3.049, 0.301, 24.12], [6.37, 7.637, 25.528], [2.42, 0.602, 17.831], [5.959, 10.026, 21.634], [0.816, 1.625, 19.953], [6.69, 0.022, 23.74], [4.931, 3.853, 24.394], [9.672, 9.548, 21.707], [3.818, 6.298, 25.92], [3.245, 3.81, 23.266], [4.095, 1.944, 22.51], [8.045, 9.536, 18.115], [8.853, 9.024, 24.819], [10.197, 0.558, 24.263], [8.269, 1.977, 19.805], [9.21, 2.154, 26.497], [3.42, 8.379, 17.952], [2.146, 5.392, 23.885], [4.765, 1.044, 24.944], [6.241, 2.06, 19.621], [6.556, 1.447, 21.665], [8.487, 0.682, 25.378], [7.04, 8.284, 22.255], [10.529, 9.05, 23.562], [8.611, 3.809, 25.593], [9.559, 2.142, 21.923], [5.044, 2.95, 18.102], [5.627, 6.482, 17.708], [2.768, 7.425, 24.676], [1.764, 9.356, 24.424], [1.087, 3.723, 20.096], [1.443, 5.595, 17.007], [4.94, 7.892, 18.698], [5.74, 9.8, 14.402], [4.228, 4.658, 21.764], [2.959, 2.681, 19.427], [1.07, 9.702, 16.297], [2.293, 9.645, 20.194], [0.534, 8.63, 13.828], [2.334, 3.283, 16.791], [6.828, 1.173, 17.773], [6.056, 9.044, 17.929], [1.718, 9.434, 14.714], [3.878, 6.507, 14.623], [3.279, 2.145, 17.671], [10.412, 4.736, 21.578], [6.876, 0.66, 12.068], [10.219, 4.727, 16.675], [6.142, 2.355, 16.399], [5.692, 2.958, 12.848], [4.298, 0.981, 11.997], [7.75, 4.316, 17.482], [6.759, 9.566, 13.092], [4.752, 0.794, 20.081], [2.827, 6.403, 10.932], [9.727, 3.927, 19.136], [0.983, 7.41, 17.624], [7.248, 4.859, 13.503], [8.24, 7.596, 18.782], [2.984, 8.205, 21.429], [7.609, 9.861, 20.129], [3.339, 6.833, 12.632]]}, "run_times": ["melt and quench of 2 cells with the learned potential PET-MAD, 64 runs (174 atoms): 2,649 to 7,517 s each on 4 vCPUs (AMD EPYC, Intel Xeon).", "r²SCAN relaxation, 128 runs (174 atoms): 119 to 996 s each on 16 vCPUs (AMD EPYC, Intel Xeon).", "HSE06 single point, 4 runs (174 atoms): 611 to 1,104 s each on 16 vCPUs (AMD EPYC, Intel Xeon)."]}